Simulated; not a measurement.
{"material": "amorphous Si₀.₉Nb₀.₁O₂.₀₅ on GaN", "family": "amorphous insulators on GaN and silicon carbide", "design": {"channel": "GaN", "host": "Si", "guest": "Nb", "share": 0.1, "nitrogen": 0}, "what": "one cell of amorphous Si₀.₉Nb₀.₁O₂.₀₅", "formula": "Nb4O76Si33", "method": "Quenched from the melt with the learned potential PET-MAD, which also gave the vibrations, and relaxed with its cell in r²SCAN (our DFT code). The gap with vibrations is from one snapshot, so its difference from the gap at rest is noisy. A gap is at Γ. It passes over one filled level for every 20 anions, and up to as many empty ones that are spread over fewer than ten atoms. The optical permittivity is from r²SCAN in VASP.", "check_against_measurements": {"summary": "Barriers for holes were compared with 18 photoemission values from three groups, mostly of simple oxides on GaN. A change of insulator within one group's values was 0.63 eV off, against 1.03 eV for predicting no change, but among the metal oxides alone it was hardly better than predicting no change. Barriers for electrons failed the same check (1.6 eV off, no better than no change), and oxynitrides, the interface's own dipole and the other properties are unchecked.", "properties": {"barrier for holes": {"bar": "missed, with an error in a change of 0.63 eV, where 0.5 was allowed and predicting no change gives 1.03", "least_change_taken_as_resolved": "0.65 eV"}}, "failed": {"barrier for electrons": "an error in a change of 1.63 eV, against a bar of 0.50 and 1.60 for predicting no change"}}, "known_limit": "Against 12 measured cases on GaN and SiC, ten of this method's conduction edges were within about 0.8 eV, as often high as low. MgO's was about 3 eV too low, and that of an oxide of Al and Ti 1.5 eV too high. So a change in the barrier for electrons between insulators was no better than predicting none.", "caveats": ["By our own rule, a cell is partly crystallised if its cations' strongest Bragg peak is over half a perfect crystal's. Glassy ones have 0.15 to 0.4 of it, and some lie between.", "The hybrid's gaps of these glasses can miss those of real films by about 2 eV either way. Silica's is 9.9 eV against a measured 8.9 (Afanas'ev and Stesmans, 2000), and MgO's barriers on GaN are 2.3 eV for holes and 0.1 for electrons, against a measured 1.2 and 2.8 (Supardan and colleagues, 2019)."], "quench_ps": 13.8, "partly_crystallised": false, "density_g_cm3": 2.302, "optical_permittivity_zz": 2.193, "gap_ev": {"r2scan": 5.134, "hse06": 6.334, "dielectric_dependent_pbe0": 9.23, "dielectric_dependent_pbe0_with_vibrations": 9.283}, "cations": {"Nb": {"anions_around": 4.75, "median_bond_angstrom": 1.927}, "Si": {"anions_around": 4.0, "median_bond_angstrom": 1.622}}, "largest_force_left_ev_angstrom": 0.023, "structure_from_learned_potential": {"lattice_angstrom": [[12.112, 0.0, 0.0], [0.0, 12.112, 0.0], [0.0, 0.0, 12.112]], "sites_fractional": [["O", 0.1725, 0.9734, 0.4769], ["O", 0.5921, 0.0948, 0.3476], ["O", 0.8017, 0.0723, 0.2817], ["Si", 0.8867, 0.6634, 0.6619], ["O", 0.9629, 0.5812, 0.1537], ["Si", 0.382, 0.2977, 0.1224], ["Si", 0.4897, 0.4574, 0.2411], ["O", 0.7508, 0.2013, 0.445], ["O", 0.365, 0.501, 0.25], ["O", 0.5426, 0.5127, 0.1321], ["O", 0.3525, 0.922, 0.1076], ["O", 0.1742, 0.4186, 0.5858], ["O", 0.2928, 0.3813, 0.4085], ["O", 0.6391, 0.7241, 0.8756], ["O", 0.8612, 0.5816, 0.7642], ["Si", 0.3081, 0.9931, 0.2095], ["Si", 0.1143, 0.1817, 0.8448], ["Si", 0.9204, 0.8525, 0.6462], ["O", 0.3116, 0.8091, 0.5021], ["Si", 0.877, 0.5083, 0.2304], ["O", 0.4037, 0.076, 0.2528], ["Si", 0.9281, 0.0506, 0.8134], ["Si", 0.3366, 0.2844, 0.4887], ["Si", 0.7091, 0.1564, 0.3274], ["O", 0.8564, 0.5824, 0.3388], ["O", 0.9884, 0.3381, 0.5415], ["O", 0.1026, 0.2252, 0.3621], ["O", 0.3366, 0.4985, 0.7281], ["Si", 0.0957, 0.7976, 0.0129], ["O", 0.9848, 0.1346, 0.1614], ["O", 0.8136, 0.4095, 0.455], ["O", 0.9001, 0.5896, 0.5515], ["Nb", 0.1438, 0.6825, 0.2496], ["O", 0.6151, 0.3648, 0.5054], ["O", 0.0138, 0.1042, 0.5389], ["O", 0.5501, 0.4942, 0.3527], ["Si", 0.9449, 0.6086, 0.0207], ["O", 0.6108, 0.7335, 0.0663], ["Si", 0.5583, 0.3045, 0.8473], ["O", 0.5695, 0.3825, 0.9563], ["O", 0.4942, 0.5246, 0.5749], ["Nb", 0.1868, 0.5205, 0.6832], ["O", 0.4306, 0.8016, 0.942], ["O", 0.8995, 0.9447, 0.7385], ["O", 0.2756, 0.6959, 0.2051], ["Si", 0.8158, 0.5415, 0.4607], ["Si", 0.2923, 0.9258, 0.4386], ["Si", 0.7947, 0.2667, 0.7613], ["Nb", 0.1433, 0.2118, 0.2251], ["O", 0.104, 0.2534, 0.7338], ["O", 0.7713, 0.8694, 0.9849], ["O", 0.4635, 0.207, 0.8546], ["Si", 0.2368, 0.6992, 0.4873], ["O", 0.2751, 0.2885, 0.2012], ["Si", 0.7392, 0.3151, 0.5111], ["Si", 0.4398, 0.4378, 0.6631], ["O", 0.1998, 0.0676, 0.1832], ["O", 0.2144, 0.8387, 0.9645], ["O", 0.9686, 0.899, 0.5309], ["O", 0.9071, 0.3779, 0.255], ["O", 0.9975, 0.8745, 0.9664], ["O", 0.4027, 0.003, 0.4541], ["O", 0.8801, 0.0434, 0.9397], ["O", 0.0263, 0.2213, 0.9408], ["Si", 0.5284, 0.7117, 0.9576], ["Si", 0.9209, 0.0362, 0.2363], ["O", 0.1549, 0.5251, 0.2928], ["O", 0.4751, 0.5888, 0.9467], ["O", 0.0552, 0.6727, 0.977], ["O", 0.7105, 0.2598, 0.2389], ["O", 0.8671, 0.1559, 0.7617], ["Si", 0.2753, 0.4971, 0.3474], ["O", 0.6801, 0.2519, 0.8293], ["Si", 0.5849, 0.4931, 0.4814], ["O", 0.1379, 0.7316, 0.4001], ["Si", 0.3652, 0.1445, 0.9241], ["O", 0.939, 0.4957, 0.9521], ["O", 0.0625, 0.0608, 0.8147], ["O", 0.872, 0.3664, 0.8032], ["O", 0.2376, 0.2077, 0.5292], ["O", 0.0595, 0.4964, 0.7737], ["O", 0.7632, 0.293, 0.6371], ["O", 0.3938, 0.3333, 0.5977], ["Si", 0.4594, 0.0964, 0.3723], ["O", 0.2407, 0.1825, 0.8884], ["O", 0.3033, 0.5953, 0.4362], ["Si", 0.9333, 0.4815, 0.8194], ["O", 0.3633, 0.0093, 0.9139], ["Si", 0.8005, 0.3372, 0.1783], ["O", 0.767, 0.4682, 0.1576], ["O", 0.4296, 0.2148, 0.4229], ["O", 0.6896, 0.5771, 0.4913], ["O", 0.8093, 0.7725, 0.6341], ["O", 0.8265, 0.6698, 0.0077], ["Si", 0.339, 0.8926, 0.9793], ["Si", 0.7196, 0.7473, 0.9844], ["Si", 0.4908, 0.4743, 0.0147], ["Si", 0.0402, 0.9944, 0.4685], ["O", 0.3771, 0.4033, 0.0366], ["Nb", 0.0855, 0.2409, 0.5732], ["O", 0.3887, 0.1845, 0.0507], ["O", 0.5285, 0.3915, 0.7502], ["O", 0.483, 0.325, 0.2083], ["O", 0.9938, 0.7444, 0.6881], ["O", 0.0846, 0.7908, 0.1464], ["O", 0.8967, 0.9437, 0.1442], ["O", 0.8506, 0.2765, 0.0684], ["Si", 0.8856, 0.9312, 0.0119], ["O", 0.9993, 0.0005, 0.3384], ["O", 0.1911, 0.6566, 0.6064], ["Si", 0.9782, 0.2373, 0.0632], ["O", 0.2803, 0.9063, 0.3069], ["O", 0.071, 0.3111, 0.1229]]}, "structure_after_r2scan": {"lattice_angstrom": [[11.915, -0.339, 0.321], [-0.339, 12.341, 0.193], [0.321, 0.193, 12.356]], "sites_fractional": [["O", 0.1537, 0.9653, 0.484], ["O", 0.5881, 0.0967, 0.3673], ["O", 0.7933, 0.0692, 0.2893], ["Si", 0.8896, 0.6645, 0.658], ["O", 0.9683, 0.5712, 0.1371], ["Si", 0.3814, 0.3024, 0.1206], ["Si", 0.5102, 0.4559, 0.2242], ["O", 0.7667, 0.2036, 0.4453], ["O", 0.3932, 0.5129, 0.2465], ["O", 0.561, 0.5074, 0.1087], ["O", 0.3339, 0.9361, 0.1111], ["O", 0.1713, 0.4088, 0.5787], ["O", 0.3065, 0.3933, 0.4058], ["O", 0.6425, 0.7353, 0.8947], ["O", 0.8696, 0.5711, 0.7523], ["Si", 0.3006, 0.003, 0.2156], ["Si", 0.1087, 0.1748, 0.8503], ["Si", 0.9025, 0.8538, 0.6568], ["O", 0.2993, 0.8109, 0.4972], ["Si", 0.8881, 0.502, 0.228], ["O", 0.4092, 0.0757, 0.2526], ["Si", 0.9108, 0.0446, 0.8217], ["Si", 0.3337, 0.2866, 0.4758], ["Si", 0.7104, 0.1558, 0.3397], ["O", 0.885, 0.5755, 0.3334], ["O", 0.9751, 0.322, 0.5753], ["O", 0.0828, 0.2419, 0.3567], ["O", 0.3444, 0.4873, 0.7074], ["Si", 0.0969, 0.7968, 0.0118], ["O", 0.9803, 0.1414, 0.1681], ["O", 0.8383, 0.4126, 0.4685], ["O", 0.9077, 0.6059, 0.5432], ["Nb", 0.1603, 0.6793, 0.2465], ["O", 0.6313, 0.3571, 0.4935], ["O", 0.0114, 0.1052, 0.5486], ["O", 0.5791, 0.4761, 0.3305], ["Si", 0.9391, 0.6043, 0.0118], ["O", 0.5996, 0.7257, 0.0821], ["Si", 0.5529, 0.3174, 0.8326], ["O", 0.5589, 0.4104, 0.9221], ["O", 0.499, 0.507, 0.5434], ["Nb", 0.193, 0.5083, 0.6719], ["O", 0.4379, 0.818, 0.9617], ["O", 0.8812, 0.9389, 0.7511], ["O", 0.2973, 0.7114, 0.2106], ["Si", 0.8351, 0.542, 0.4566], ["Si", 0.2753, 0.9271, 0.4403], ["Si", 0.7903, 0.262, 0.7613], ["Nb", 0.1375, 0.2212, 0.2278], ["O", 0.1164, 0.2494, 0.741], ["O", 0.7787, 0.8536, 0.0237], ["O", 0.4515, 0.2231, 0.8529], ["Si", 0.2343, 0.6949, 0.4787], ["O", 0.2778, 0.2975, 0.2097], ["Si", 0.7544, 0.3121, 0.5136], ["Si", 0.4439, 0.425, 0.6405], ["O", 0.1961, 0.0795, 0.2006], ["O", 0.22, 0.8413, 0.9607], ["O", 0.9372, 0.9093, 0.5389], ["O", 0.9139, 0.3745, 0.254], ["O", 0.0066, 0.8847, 0.985], ["O", 0.383, 0.0117, 0.456], ["O", 0.8696, 0.031, 0.9499], ["O", 0.0193, 0.2136, 0.9445], ["Si", 0.5237, 0.722, 0.9729], ["Si", 0.9169, 0.0402, 0.247], ["O", 0.1758, 0.5253, 0.2827], ["O", 0.4601, 0.6039, 0.9552], ["O", 0.0445, 0.6837, 0.9629], ["O", 0.7097, 0.2551, 0.2489], ["O", 0.8507, 0.1486, 0.7746], ["Si", 0.2943, 0.5055, 0.3403], ["O", 0.6716, 0.26, 0.832], ["Si", 0.6006, 0.479, 0.4582], ["O", 0.1355, 0.7176, 0.3954], ["Si", 0.3597, 0.1496, 0.9293], ["O", 0.9325, 0.4966, 0.9421], ["O", 0.0478, 0.0608, 0.815], ["O", 0.8747, 0.3594, 0.7978], ["O", 0.2247, 0.2102, 0.5083], ["O", 0.0673, 0.4883, 0.7718], ["O", 0.7576, 0.28, 0.6388], ["O", 0.3891, 0.3195, 0.5876], ["Si", 0.4521, 0.1007, 0.3723], ["O", 0.2314, 0.1689, 0.8983], ["O", 0.3114, 0.6038, 0.4258], ["Si", 0.9348, 0.4763, 0.8134], ["O", 0.3718, 0.0188, 0.9202], ["Si", 0.8036, 0.3342, 0.1853], ["O", 0.7703, 0.4615, 0.17], ["O", 0.4242, 0.2208, 0.4064], ["O", 0.7037, 0.5688, 0.4712], ["O", 0.798, 0.7598, 0.6502], ["O", 0.816, 0.6543, 0.0118], ["Si", 0.3409, 0.9029, 0.9868], ["Si", 0.7171, 0.7388, 0.0043], ["Si", 0.4886, 0.4848, 0.0032], ["Si", 0.0247, 0.9992, 0.4771], ["O", 0.3753, 0.4079, 0.0377], ["Nb", 0.0836, 0.2389, 0.5882], ["O", 0.3784, 0.1922, 0.0515], ["O", 0.5359, 0.3849, 0.7211], ["O", 0.4894, 0.3272, 0.1939], ["O", 0.9907, 0.7569, 0.6821], ["O", 0.0944, 0.7724, 0.1412], ["O", 0.903, 0.9478, 0.1596], ["O", 0.8528, 0.2794, 0.0754], ["Si", 0.8901, 0.9297, 0.0316], ["O", 0.9904, 0.0119, 0.3496], ["O", 0.1875, 0.6424, 0.5967], ["Si", 0.9799, 0.2395, 0.0664], ["O", 0.2659, 0.9132, 0.3112], ["O", 0.0803, 0.3129, 0.1125]]}, "run_times": ["r²SCAN and HSE06 on the channel's crystal in our DFT code (4 atoms): 11 s on 16 vCPUs (Intel Xeon).", "melt, quench and vibrations of the glass with PET-MAD, 6 runs (113 atoms): 2,603 to 3,051 s each on 4 vCPUs (AMD EPYC).", "r²SCAN relaxation of the glass in our DFT code, 6 runs (113 atoms): 96 to 999 s each on 16 vCPUs (AMD EPYC, Intel Xeon).", "levels of the glass in our DFT code, once with HSE06 and twice with dielectric-dependent PBE0, 6 runs (113 atoms): 192 to 512 s each on 16 vCPUs (AMD EPYC, Intel Xeon).", "melt and quench of the insulator on the channel with PET-MAD, 10 runs (296 atoms): 634 to 1,875 s each on 16 vCPUs (AMD EPYC, Intel Xeon).", "r²SCAN relaxation of the stack in our DFT code, 10 runs (386 atoms): 375 to 1,312 s each on 16 vCPUs (AMD EPYC, Intel Xeon)."]}